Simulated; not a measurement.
{"step": "Ru(tmm)(CO)3* + O* → Ru(CH2C(CH)CH2)(CO)3* + OH*", "abbreviations": {"tmm": "trimethylenemethane, C4H6"}, "face": "Ru(0001)", "about": "Part of a network of reactions for the thermal atomic layer deposition of Ru on itself. The slab was cut from the crystal at rev-vdW-DF2's lattice (a = 2.711, c = 4.276 Å), and is 6.4 Å thick, with its lowest 50% of atoms held. In rev-vdW-DF2's tests of this slab with Cl, CO and an adatom, a finer k-mesh than the energies' moved an energy of adsorption by up to 0.01 eV (0.5%), a wider cell (where the site was the same) by 0.01 eV (0.6%), and more held layers by 0.07 eV (3.3%), where the percentages are of those energies' mean size.", "method": "Plane-wave PAW DFT in our DFT code. rev-vdW-DF2 made the structures and vibrations, from starts that learned potentials proposed, and r²SCAN+rVV10, optB88-vdW and RPBE are single points on those structures. optB88-vdW is close kin to rev-vdW-DF2, so their agreement shows little, and RPBE has no dispersion, so it binds large fragments too weakly. A star marks what is adsorbed. Each fragment is alone in its cell on a clean face, where a film that grows is crowded and rough. Energies are electronic, with no zero-point energy unless they say so. The slab is Ru100, with its lowest 50 atoms held, in a cell of 1.59 nm² by 25 Å, with a dipole correction. Its k-mesh is 2×2 shifted for structures and 3×3 shifted for energies, which are extrapolated from a Gaussian smearing of 0.2 eV. Each energy had a search for lower electronic states. rev-vdW-DF2's also tested for a magnet, and the other methods have spin only where it found one. Wavenumbers are with the slab held still, so by the reduced mass the stretch of a bond to one of its atoms is too low, by up to about half where that atom is much the lighter. Reactants and products are each at their lowest found, and apart, from runs that aren't among those timed here. For a metal complex that any cycle doses, a whole silane, H2, O2, O3 and N2O, that is only among the forms in which it lands from the gas. Atoms count as bonded within 1.22 times the sum of their covalent radii plus 0.1 Å, and hollows of different stacking aren't told apart.", "search": "The learned potential PET-MAD began 18 scans and 40 guesses with the bonds half made, and refined the lowest, which it also tried at 24 other places. Another learned potential climbed from 32 copies of the lowest tops. DFT tried 4 of the lowest paths, and a lower one may exist. Moves between sites and conformers are taken to be faster than the step. One calculator jumped between all these structures, which is the likely cause of any warning on its trajectory's energy.", "known_errors": ["Against 15 barriers of small molecules on Ru, Rh, Ir and NiAl, derived from measurements (three are those of functionals that match molecular beams, one of them RPBE), the mean absolute error was 0.41 eV (46% of the mean size) in rev-vdW-DF2, 0.50 (55%) in r²SCAN+rVV10, 0.35 (39%) in optB88-vdW and 0.16 (18%) in RPBE. On average rev-vdW-DF2 put the 7 from the gas 0.56 eV (77%) too low, the 5 splittings on the surface 0.29 eV (31%) too low and the 3 recombinations 0.28 eV (22%) too high. In rev-vdW-DF2, 29 differences between them of over 0.2 eV (0.87 on average) were 58% off, and 86% had the right sign. So rev-vdW-DF2 missed our pass mark (0.2 eV and 25%, with differences under 50% off and 85% right in sign). RPBE met it. Trends between faces are barely tested. No measured case had a halogen, a precursor or a large ligand, or was on Mo or a silicide.", "In all 26 whole reactions that were checked against tabulated enthalpies (of metal halides, carbonyls and RuO₄), all four methods put the way from the gaseous precursor to the film too far uphill, by a mean 1.6 to 1.9 eV a molecule (47% to 57% of the mean size). Their spread doesn't show this error, and how it's shared among the steps is unknown.", "A random 162 steps were searched again on PET-MAD alone, about three times as hard and from another seed. In rev-vdW-DF2 its top was over 0.1 eV lower (about 14% of a typical barrier) in 24, and that much higher in 11. Only 10 of the lower ones were converged saddles that lead to the products, and those were at most 0.5 eV lower.", "As a test of the program alone, VASP made r²SCAN+rVV10 single points on the same structures for 1099 steps of smaller fragments without spin. Its barriers differed from our DFT code's by a mean 0.004 eV (0.6% of their mean size), and by at most 0.03."], "outcome": "The top is a saddle that was converged on DFT's forces, with a negative curvature along its mode. DFT relaxations from its two sides gave the structures before and after it. Those could stop at 0.05 eV/Å, so either may be a shelf and no true minimum.", "top_above_the_reactants_eV": {"rev-vdW-DF2": 1.5, "r²SCAN+rVV10": 1.6, "optB88-vdW": 1.6, "RPBE": 1.65, "range": "0.15 eV, 9% of their mean size (0.10 eV without RPBE)"}, "reaction_energy_eV": {"rev-vdW-DF2": -0.19, "r²SCAN+rVV10": -0.2, "optB88-vdW": -0.06, "RPBE": 0.09, "range": "0.29 eV, 215% of their mean size (0.14 eV without RPBE)", "signs": "differ, but only by RPBE's"}, "rates": {"about": "By transition-state theory, at kT/h over the highest in free energy of the top and the two sides, with no tunnelling, diffusion or count of equivalent paths. Where two fragments meet, a constant is per site, and is to be multiplied by both coverages. The adsorbate's atoms vibrate harmonically on a rigid slab, with imaginary modes and those under 50 cm⁻¹ raised to that, which understates the entropy of what is loosely bound.", "°C": [200, 300, 400], "forward": {"rev-vdW-DF2_zero_point_change_to_the_top_eV": -0.15, "rev-vdW-DF2_prefactor_over_the_top_at_300_°C_per_s": "3.0e+12", "log10_rate_constant_per_s": {"rev-vdW-DF2": [-1.9, 0.6, 2.4], "r²SCAN+rVV10": [-3.1, -0.3, 1.6], "optB88-vdW": [-3.1, -0.3, 1.6], "RPBE": [-3.6, -0.8, 1.3], "range": [1.7, 1.4, 1.1], "range_without_RPBE": [1.2, 0.9, 0.8]}}, "backward": {"rev-vdW-DF2_zero_point_change_to_the_top_eV": -0.07, "rev-vdW-DF2_prefactor_over_the_top_at_300_°C_per_s": "5.9e+12", "log10_rate_constant_per_s": {"rev-vdW-DF2": [-4.4, -1.4, 0.7], "r²SCAN+rVV10": [-5.6, -2.4, -0.1], "optB88-vdW": [-4.2, -1.2, 0.9], "RPBE": [-3.1, -0.3, 1.6], "range": [2.5, 2.1, 1.7], "range_without_RPBE": [1.4, 1.2, 1.0]}}}, "in_rev-vdW-DF2": {"apart": {"Ru(tmm)(CO)3*": "Ru to 3 Ru; C to 3 Ru; H to 1 Ru; C to 1 Ru (×2)", "O*": "O to 3 Ru", "Ru(CH2C(CH)CH2)(CO)3*": "Ru to 3 Ru; C to 3 Ru (×2); C to 1 Ru (×2); C to 2 Ru; H to 1 Ru", "OH*": "O to 3 Ru"}, "along_the_path": {"before": {"eV_against_the_top_on_the_structures_mesh": -0.78, "parting_C9–H11_Å": 1.12, "forming_H11–O18_Å": 2.17, "bonded": "Ru to 3 Ru; C to 3 Ru; H to 1 Ru; C to 2 Ru; O to 1 Ru (×2); C to 1 Ru; O to 3 Ru"}, "top": {"eV_against_the_top_on_the_structures_mesh": 0.0, "parting_C9–H11_Å": 1.47, "forming_H11–O18_Å": 1.3, "bonded": "Ru to 3 Ru; C to 3 Ru; H to 1 Ru (×2); C to 2 Ru; O to 1 Ru; C to 1 Ru; O to 3 Ru"}, "after": {"eV_against_the_top_on_the_structures_mesh": -0.82, "parting_C9–H11_Å": 2.83, "forming_H11–O18_Å": 0.98, "bonded": "Ru to 3 Ru; C to 3 Ru; H to 1 Ru; C to 2 Ru; O to 1 Ru; C to 1 Ru; O to 2 Ru"}}, "at_the_top": {"bonds_to_the_slab_Å": {"Ru1–Ru(s)": [2.69, 2.76, 2.86], "C9–Ru(s)": [2.16, 2.19, 2.32], "H10–Ru(s)": [1.9], "H11–Ru(s)": [1.93], "C14–Ru(s)": [1.98, 2.34], "O15–Ru(s)": [2.25], "C16–Ru(s)": [2.0], "O18–Ru(s)": [2.06, 2.13, 2.23]}, "own_bonds_Å": {"Ru1–C2": 2.24, "Ru1–C5": 2.23, "C2–C5": 1.43, "Ru1–C6": 2.26, "C5–C6": 1.43, "C5–C9": 1.48, "C9–H10": 1.18, "Ru1–C12": 1.9, "C12–O13": 1.15, "Ru1–C14": 2.11, "C14–O15": 1.24, "Ru1–C16": 2.05, "C16–O17": 1.22}, "bader_charge_e": -1.74, "bader_charges_e": {"Ru1": 0.64, "C2": -0.12, "C5": -0.04, "C6": -0.13, "C9": -0.47, "C12": 0.97, "O13": -1.1, "C14": 0.49, "O15": -1.09, "C16": 0.6, "O17": -1.1, "O18": -0.93}, "work_function_eV": {"clean": 5.29, "with_it": 5.01}, "d_band_centre_of_the_bonded_atoms_when_clean_eV": -1.46, "largest_move_of_a_slab_atom_Å": 0.14, "wavenumbers_cm-1": "1571i 49 65 79 86 113 118 126 156 208 221 243 264 275 305 316 333 356 360 375 382 386 426 434 457 459 488 527 545 552 633 718 737 796 877 898 941 955 999 1097 1251 1289 1358 1398 1438 1449 1474 1576 2004 2174 2997 3025 3106 3115", "structure_Å": "Ru1 0.00 0.00 2.33; C2 1.09 -1.61 3.44; H3 0.89 -1.48 4.50; H4 0.98 -2.64 3.07; C5 2.05 -0.76 2.80; C6 1.98 0.61 3.22; H7 1.82 0.82 4.28; H8 2.57 1.36 2.68; C9 2.84 -1.25 1.65; H10 2.94 -2.40 1.84; H11 4.29 -1.12 1.86; C12 -0.85 0.39 3.98; O13 -1.37 0.63 4.98; C14 -1.10 1.69 1.70; O15 -2.11 2.24 2.15; C16 -1.38 -1.43 1.84; O17 -2.00 -2.38 2.29; O18 5.51 -1.37 1.50; Ru(s) -1.36 -0.51 0.06; Ru(s) 1.50 -0.55 0.07; Ru(s) 0.09 1.81 0.12; Ru(s) 2.73 -2.88 0.01; Ru(s) 4.07 -0.46 0.06; Ru(s) -2.72 1.89 0.02; Ru(s) 5.53 -2.84 0.06; Ru(s) 6.82 -0.51 0.05"}}, "notes": ["Whatever has over nine atoms other than H is in a wider cell than the rest. Each energy is taken against its own cell's clean slab."], "doubts": ["Some of these results are doubtful; see the notes after them."], "notes_on_the_results": {"doubts": ["Ru(CH2C(CH)CH2)(CO)3* has a ligand that touches its Ru only by another atom than the usual C, which is 2.76 Å away."]}, "run_times": ["a search for a fragment's poses with the learned potential PET-MAD (117 atoms): 906 s on 16 vCPUs (AMD EPYC).", "a search for a step's saddles with the learned potential PET-MAD (118 atoms): 546 s on 16 vCPUs (AMD EPYC).", "rev-vdW-DF2 search for a saddle and its ends in our DFT code, with the learned potential PET-MAD choosing the steps, 2 runs (118 atoms): 827 to 3,284 s each on 16 vCPUs (AMD EPYC).", "rev-vdW-DF2 relaxation of a slab in our DFT code (100 atoms): 82 s on 16 vCPUs (AMD EPYC).", "rev-vdW-DF2 single point on a slab in our DFT code, with a search for lower electronic states, 3 runs (100 to 118 atoms): 47 to 779 s each on 16 vCPUs (AMD EPYC).", "r²SCAN+rVV10 single point on a slab in our DFT code, with a search for lower electronic states, 2 runs (100 to 118 atoms): 266 to 363 s each on 16 vCPUs (AMD EPYC).", "optB88-vdW single point on a slab in our DFT code, with a search for lower electronic states, 2 runs (100 to 118 atoms): 78 to 115 s each on 16 vCPUs (AMD EPYC).", "RPBE single point on a slab in our DFT code, with a search for lower electronic states, 2 runs (100 to 118 atoms): 54 to 91 s each on 16 vCPUs (AMD EPYC).", "searches for saddles and their ends with a learned potential, and not DFT (118 atoms): 13 s on one shared H100.", "rev-vdW-DF2 force constants of an adsorbate by finite differences in our DFT code, 3 runs (118 atoms): 1,163 to 1,887 s each on 16 vCPUs (AMD EPYC)."]}